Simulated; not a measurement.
{"formula": "YNi2B2C", "space_group": "I4/mmm", "property": "the elastic constants, and the bulk, shear and Young's moduli", "method": {"name": "small strains, starting from the crystal as relaxed in rev-vdW-DF2", "program": "VASP 6.6.1", "run_in": "rev-vdW-DF2", "as_run": ["VASP strained the relaxed crystal, in rev-vdW-DF2."], "in_general": "The cell is strained slightly along each independent direction, its atoms are relaxed, and the elastic constants are read from the stresses, in the ground state's own method and magnetic order. The moduli are Hill's means for a dense polycrystal at 0 K. They say how a perfect crystal gives at first, and nothing of when it yields or breaks. Our DFT code, VASP or ABINIT gives the forces and stresses, and our own scripts fit the constants to them. Outside our DFT code they also relax the atoms, and they correct VASP's stress for its cutoff."}, "notes": ["VASP strained the relaxed crystal, in rev-vdW-DF2."], "structure": {"cell": {"a": 3.531, "c": 10.362}, "sites": [["Y", "2a", 0, 0, 0], ["Ni", "4d", 0, 0.5, 0.25], ["B", "4e", 0, 0, 0.356], ["C", "2b", 0, 0, 0.5]], "relaxed_in": "rev-vdW-DF2", "starting_structure": "a calculated one from the Materials Project"}, "values": {"bulk_modulus_in_GPa": 190, "shear_modulus_in_GPa": 76, "Young's_modulus_in_GPa": 201}, "notes_on_the_results": {"notes": ["Elastic constants in GPa (atoms relaxed under strains of about 2%, x along a and y in the plane of a and b): C₁₁ = 287, C₁₂ = 142, C₁₃ = 144, C₃₃ = 273, C₄₄ = 62.4, C₆₆ = 130.", "A polycrystal, by Hill's mean: bulk modulus 190 GPa, shear modulus 75.7 GPa, Young's modulus 201 GPa, Poisson's ratio 0.32."]}, "run_times": {"this_calculation": ["The learned potential PET-OMat, finite-difference Hessian to precondition DFT's relaxation, 4 runs (6 atoms): 9 s each on 4 vCPUs (AMD EPYC), summing to 36 s.", "VASP, rev-vdW-DF2 relaxation in a fixed cell for the elastic constants, 4 runs (6 atoms, 19×19×19 k-mesh): from 25 min to 66 min (both of those: 3 steps) on 16 vCPUs (AMD EPYC), summing to 3.6 h.", "Together these used 58 vCPU-hours."]}}